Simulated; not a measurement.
{"formula": "GaAl2Sb3", "space_group": "Cc", "property": "point defect", "of": {"defect": "Sm on Ga's site"}, "method": {"name": "HSE06 supercell at one k-point, with the atoms held where r²SCAN+rVV10 left them after a search in PBEsol, and corrected for its size, with the 4f electrons of Sm held in the core, as many as Sm³⁺ has", "program": "VASP 6.6.1, with our DFT code for the band gap and the permittivities, and pydefect 0.10.1 for the correction", "known_error": "This sort of defect wasn't checked systematically, but donors' levels deeper than 0.1 eV were 0.3 eV from measured ones on average, and anion vacancies' 0.5 eV; any level at which the 4f shell of Sm gains or loses an electron is missing, and so is any charge that needs one."}, "notes": ["Charges from +2 to −2 were calculated, in a supercell of 48 atoms whose images lie 11.5 Å apart. There, at one mean-value k-point, away from Γ, VASP relaxed 15 defect structures with PBEsol, and then, with r²SCAN+rVV10, the best at each charge that the defect held. A relaxation stops, often at its first step in the second functional, once it is predicted to gain under 4 meV more in the first or 8 meV in the second, and that gain is counted. One that runs out of steps may have up to 50 meV left. The size correction (after Kumagai and Oba) uses a static permittivity of 12.7 to 12.8 by axis.", "The 4f electrons of Sm are held in the core, so any band edge, level or trapping that they would bring is left out.", "An electron that might trap itself beside it wasn't sought. Only the nearest neighbours are listed, so longer bonds may be left out.", "The remaining notes are on the crystal's structure and ground state.", "The gap in r²SCAN+rVV10 is typically 20 to 30% too narrow, by our tests.", "With spin–orbit coupling a gap in r²SCAN+rVV10 is usually too narrow, so it needn't be nearer the real one than the gap without."], "values": {"host_band_gap_eV": 1.58, "stable_charges": [0], "transition_levels": []}, "structure": {"cell": {"a": 7.518, "b": 13.024, "c": 7.519, "beta": 109.38}, "sites": [["Ga", "4a", 0, 0.0828, 0], ["Al", "4a", -0.0003, 0.2496, 0.5], ["Al", "4a", 0.0005, 0.4165, 1.0003], ["Sb", "4a", 0.1244, 0.0826, 0.3736], ["Sb", "4a", 0.1244, 0.2489, 0.8752], ["Sb", "4a", 0.1266, 0.4166, 0.3756]], "relaxed_in": "r²SCAN+rVV10", "starting_structure": "a calculated one from the Alexandria database"}, "ground_state": {"method": "r²SCAN+rVV10", "program": "our DFT code", "energy_above_hull_meV_per_atom": 3, "magnetic_order": "none"}, "notes_on_the_results": {"notes": ["VASP then ran HSE06 on three of the defect's structures and on the perfect cell, with the atoms held. Those are the states that were stable in r²SCAN or might become so, and the hybrid hasn't tested any other charge. The valence-band top is the perfect cell's highest level, moved by r²SCAN's step from its k-point to the true top, and the gap of 1.6 eV is HSE06's by our DFT code. These values leave out spin–orbit coupling, which narrows the ground state's gap by 0.21 eV.", "The defect is neutral at every Fermi level, with no level found in the gap. No positive state was found to be stable in the gap. No negative state was found to be stable in the gap (though the crossing (0/−1) lies only 0.07 eV inside the conduction band).", "Counting from the valence-band top, the study from r²SCAN+rVV10's energies, in the same gap, has (0/−1) at 1.54 eV.", "At a charge of 0, it has 6 Sb at 2.95 to 3.57 Å and 3 Al at 3.22 to 3.28 Å, where Ga had 4 Sb at 2.65 Å (of which 1 Sb is now 3.95 Å away), and lies 1.8 Å off the site."]}, "run_times": {"this_property": ["Our DFT code, r²SCAN single point, 2 runs (12 atoms): 10 s (3×3×3 k-mesh) and 43 s (5×5×5 k-mesh) on 4 vCPUs.", "Our DFT code, r²SCAN single point with band energies (12 atoms, 3×3×3 k-mesh, bands at 76 k-points): 12 s on 16 vCPUs (Intel Xeon).", "Our DFT code, r²SCAN single point with band energies, 4 runs (12 atoms): from 11 s (3×3×3 k-mesh, bands at 9 k-points) to 20 s (4×4×4 k-mesh, bands at 4 k-points) on 4 vCPUs (AMD EPYC), summing to 67 s.", "Our DFT code, HSE06 single point with band energies (12 atoms, 36 k-points, bands at 2 k-points): 2.2 min on 16 vCPUs (AMD EPYC).", "Our DFT code, r²SCAN DFPT Γ-point phonons, permittivity and Born charges with their ground state (12 atoms, 4×4×4 k-mesh, 6×6×6 k-mesh for the density and further k-points of its own for the field's response): 4.3 min on 16 vCPUs (AMD EPYC).", "pydefect, finite-size charge corrections, 17 runs: 2 to 3 s each on 4 vCPUs, summing to 38 s.", "Its runs, timed or not, include those on the perfect crystal, and the semilocal search for the defect's structures."]}}